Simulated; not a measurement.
{"material": "amorphous Si₁O₀.₄₄N₁.₀₄ on 4H-SiC", "family": "amorphous insulators on GaN and silicon carbide", "design": {"channel": "4H-SiC", "host": "Si", "guest": "Si", "share": 0.4, "nitrogen": 0.7}, "what": "one cell of amorphous Si₁O₀.₄₄N₁.₀₄", "formula": "N54O23Si52", "method": "Quenched from the melt with the learned potential PET-MAD, which also gave the vibrations, and relaxed with its cell in r²SCAN (our DFT code). The gap with vibrations is from one snapshot, so its difference from the gap at rest is noisy. A gap is at Γ. It passes over one filled level for every 20 anions, and up to as many empty ones that are spread over fewer than ten atoms. The optical permittivity is from r²SCAN in VASP.", "check_against_measurements": {"summary": "Barriers for holes were compared with 18 photoemission values from three groups, mostly of simple oxides on GaN. A change of insulator within one group's values was 0.63 eV off, against 1.03 eV for predicting no change, but among the metal oxides alone it was hardly better than predicting no change. Barriers for electrons failed the same check (1.6 eV off, no better than no change), and oxynitrides, the interface's own dipole and the other properties are unchecked.", "properties": {"barrier for holes": {"bar": "missed, with an error in a change of 0.63 eV, where 0.5 was allowed and predicting no change gives 1.03", "least_change_taken_as_resolved": "0.65 eV"}}, "failed": {"barrier for electrons": "an error in a change of 1.63 eV, against a bar of 0.50 and 1.60 for predicting no change"}}, "known_limit": "Against 12 measured cases on GaN and SiC, ten of this method's conduction edges were within about 0.8 eV, as often high as low. MgO's was about 3 eV too low, and that of an oxide of Al and Ti 1.5 eV too high. So a change in the barrier for electrons between insulators was no better than predicting none.", "caveats": ["By our own rule, a cell is partly crystallised if its cations' strongest Bragg peak is over half a perfect crystal's. Glassy ones have 0.15 to 0.4 of it, and some lie between.", "The hybrid's gaps of these glasses can miss those of real films by about 2 eV either way. Silica's is 9.9 eV against a measured 8.9 (Afanas'ev and Stesmans, 2000), and MgO's barriers on GaN are 2.3 eV for holes and 0.1 for electrons, against a measured 1.2 and 2.8 (Supardan and colleagues, 2019)."], "quench_ps": 13.8, "partly_crystallised": false, "density_g_cm3": 2.641, "optical_permittivity_zz": 3.199, "gap_ev": {"r2scan": 3.55, "hse06": 4.477, "dielectric_dependent_pbe0": 5.791, "dielectric_dependent_pbe0_with_vibrations": 5.291}, "cations": {"Si": {"anions_around": 4.0, "median_bond_angstrom": 1.73}}, "largest_force_left_ev_angstrom": 0.05, "structure_from_learned_potential": {"lattice_angstrom": [[11.777, 0.0, 0.0], [0.0, 11.777, 0.0], [0.0, 0.0, 11.777]], "sites_fractional": [["Si", 0.4729, 0.1377, 0.2657], ["Si", 0.1381, 0.692, 0.5629], ["Si", 0.7842, 0.5037, 0.8656], ["N", 0.0298, 0.8848, 0.379], ["O", 0.3997, 0.1889, 0.9818], ["Si", 0.8434, 0.6128, 0.2277], ["Si", 0.0145, 0.0594, 0.8888], ["N", 0.9785, 0.5824, 0.709], ["Si", 0.3696, 0.714, 0.8977], ["O", 0.2708, 0.9686, 0.6336], ["N", 0.0034, 0.3412, 0.6883], ["Si", 0.5419, 0.7634, 0.5705], ["N", 0.6862, 0.8624, 0.8323], ["O", 0.5562, 0.8863, 0.311], ["Si", 0.8909, 0.4428, 0.0355], ["N", 0.3935, 0.4419, 0.1684], ["Si", 0.7989, 0.8278, 0.086], ["O", 0.3875, 0.4823, 0.7896], ["N", 0.7036, 0.6266, 0.8822], ["N", 0.7914, 0.4452, 0.7291], ["N", 0.9075, 0.4922, 0.1735], ["N", 0.0895, 0.9383, 0.8613], ["Si", 0.3976, 0.4731, 0.9269], ["Si", 0.8529, 0.5519, 0.6485], ["Si", 0.3677, 0.9242, 0.0241], ["N", 0.9495, 0.1248, 0.4018], ["N", 0.6056, 0.8937, 0.534], ["Si", 0.6288, 0.726, 0.801], ["N", 0.6089, 0.1728, 0.8992], ["Si", 0.4954, 0.8087, 0.218], ["N", 0.2926, 0.8311, 0.9366], ["N", 0.8053, 0.5774, 0.5275], ["Si", 0.0201, 0.4007, 0.1904], ["N", 0.825, 0.2263, 0.5768], ["N", 0.1842, 0.5584, 0.6149], ["N", 0.8338, 0.9976, 0.5801], ["Si", 0.8267, 0.8843, 0.8471], ["N", 0.5039, 0.9815, 0.9792], ["N", 0.8299, 0.1778, 0.1838], ["N", 0.5956, 0.5533, 0.0807], ["O", 0.3804, 0.2684, 0.546], ["N", 0.1973, 0.2501, 0.0835], ["Si", 0.2632, 0.5322, 0.7451], ["Si", 0.1789, 0.8808, 0.4002], ["O", 0.5944, 0.2248, 0.5331], ["O", 0.8723, 0.8483, 0.9695], ["Si", 0.3178, 0.2695, 0.6691], ["Si", 0.3015, 0.1523, 0.0729], ["Si", 0.0497, 0.0289, 0.3612], ["Si", 0.4547, 0.578, 0.1238], ["Si", 0.6833, 0.6587, 0.0321], ["Si", 0.0828, 0.4702, 0.6835], ["Si", 0.1468, 0.8369, 0.957], ["N", 0.4014, 0.849, 0.1335], ["N", 0.1503, 0.7902, 0.6706], ["O", 0.2796, 0.4168, 0.9759], ["N", 0.0724, 0.7269, 0.8897], ["O", 0.086, 0.0468, 0.227], ["O", 0.2937, 0.6593, 0.7969], ["N", 0.9194, 0.5303, 0.923], ["Si", 0.0595, 0.8189, 0.7751], ["N", 0.0792, 0.1928, 0.8659], ["N", 0.6207, 0.3436, 0.1652], ["Si", 0.2572, 0.3902, 0.1099], ["Si", 0.9158, 0.1146, 0.5428], ["N", 0.7259, 0.6118, 0.312], ["N", 0.9182, 0.8381, 0.7382], ["N", 0.7559, 0.4149, 0.9806], ["Si", 0.1185, 0.2598, 0.7398], ["Si", 0.2877, 0.832, 0.6105], ["N", 0.7495, 0.2611, 0.3546], ["Si", 0.1719, 0.0546, 0.5902], ["Si", 0.5037, 0.3838, 0.2522], ["N", 0.6987, 0.0459, 0.4208], ["O", 0.6267, 0.7017, 0.6692], ["N", 0.4147, 0.7811, 0.6215], ["N", 0.4799, 0.268, 0.3303], ["O", 0.357, 0.1432, 0.1977], ["Si", 0.7138, 0.1873, 0.4752], ["N", 0.9922, 0.3411, 0.0573], ["Si", 0.7526, 0.137, 0.8733], ["N", 0.0246, 0.0608, 0.6327], ["Si", 0.5985, 0.0863, 0.0259], ["Si", 0.5815, 0.8664, 0.9399], ["N", 0.8102, 0.8017, 0.4461], ["Si", 0.8594, 0.066, 0.0972], ["Si", 0.4748, 0.2134, 0.4641], ["O", 0.8166, 0.2423, 0.8119], ["O", 0.1087, 0.8571, 0.0883], ["Si", 0.7383, 0.6701, 0.4481], ["N", 0.867, 0.031, 0.8199], ["Si", 0.9488, 0.7697, 0.4048], ["Si", 0.6926, 0.2251, 0.2185], ["O", 0.4166, 0.2478, 0.7662], ["Si", 0.1722, 0.9544, 0.1648], ["N", 0.9851, 0.0977, 0.0265], ["Si", 0.0664, 0.2275, 0.0118], ["O", 0.5367, 0.478, 0.3452], ["N", 0.2064, 0.1763, 0.6582], ["N", 0.8086, 0.6841, 0.1068], ["O", 0.9393, 0.6861, 0.2944], ["Si", 0.6229, 0.4151, 0.0386], ["O", 0.9912, 0.3154, 0.2951], ["O", 0.0188, 0.6891, 0.4953], ["Si", 0.581, 0.607, 0.3359], ["N", 0.5057, 0.7616, 0.8727], ["N", 0.5905, 0.6788, 0.4598], ["N", 0.4883, 0.6675, 0.2383], ["O", 0.1532, 0.4454, 0.1866], ["N", 0.2567, 0.0169, 0.0581], ["Si", 0.7456, 0.9237, 0.497], ["N", 0.514, 0.3837, 0.9415], ["N", 0.3897, 0.6042, 0.9962], ["N", 0.5889, 0.1204, 0.1727], ["Si", 0.9201, 0.9738, 0.6866], ["N", 0.2313, 0.7762, 0.4799], ["N", 0.17, 0.0267, 0.4468], ["Si", 0.8872, 0.224, 0.3111], ["O", 0.8415, 0.9385, 0.1599], ["Si", 0.8547, 0.3127, 0.6967], ["N", 0.7464, 0.0669, 0.0029], ["N", 0.4638, 0.0755, 0.4012], ["Si", 0.0225, 0.5983, 0.8515], ["O", 0.2325, 0.8927, 0.273], ["N", 0.6507, 0.8057, 0.0563], ["Si", 0.4845, 0.2492, 0.8864], ["Si", 0.5672, 0.9763, 0.4198], ["N", 0.2202, 0.3721, 0.7161], ["O", 0.1323, 0.5123, 0.8243]]}, "structure_after_r2scan": {"lattice_angstrom": [[11.53, -0.156, 0.152], [-0.156, 11.826, -0.193], [0.152, -0.193, 11.926]], "sites_fractional": [["Si", 0.4698, 0.1381, 0.2678], ["Si", 0.1432, 0.6897, 0.5592], ["Si", 0.7814, 0.4995, 0.8646], ["N", 0.0296, 0.8864, 0.3877], ["O", 0.4007, 0.1835, 0.985], ["Si", 0.8429, 0.6173, 0.2253], ["Si", 0.0197, 0.0609, 0.886], ["N", 0.9706, 0.5849, 0.7072], ["Si", 0.3672, 0.7079, 0.9027], ["O", 0.274, 0.9736, 0.6284], ["N", 0.0056, 0.3432, 0.6879], ["Si", 0.5382, 0.7638, 0.5743], ["N", 0.6888, 0.8599, 0.8342], ["O", 0.5503, 0.8868, 0.3123], ["Si", 0.891, 0.4434, 0.0313], ["N", 0.3928, 0.4379, 0.1661], ["Si", 0.8021, 0.8287, 0.0835], ["O", 0.3974, 0.4856, 0.7902], ["N", 0.704, 0.624, 0.8794], ["N", 0.786, 0.4408, 0.7272], ["N", 0.9048, 0.4952, 0.1691], ["N", 0.0949, 0.9398, 0.8608], ["Si", 0.3988, 0.4708, 0.9249], ["Si", 0.843, 0.5493, 0.6464], ["Si", 0.3686, 0.92, 0.0275], ["N", 0.9518, 0.1267, 0.4024], ["N", 0.5977, 0.8947, 0.5321], ["Si", 0.6301, 0.7231, 0.8006], ["N", 0.6109, 0.17, 0.9029], ["Si", 0.4862, 0.8069, 0.2223], ["N", 0.2917, 0.8265, 0.9403], ["N", 0.7995, 0.5732, 0.5265], ["Si", 0.016, 0.4039, 0.1866], ["N", 0.8264, 0.2273, 0.5739], ["N", 0.1854, 0.5566, 0.6129], ["N", 0.8286, 0.9994, 0.5859], ["Si", 0.8309, 0.8859, 0.8473], ["N", 0.5059, 0.9774, 0.9823], ["N", 0.8328, 0.177, 0.1856], ["N", 0.5968, 0.5531, 0.0819], ["O", 0.3852, 0.2771, 0.5493], ["N", 0.1962, 0.2484, 0.0846], ["Si", 0.2672, 0.526, 0.7437], ["Si", 0.1821, 0.8823, 0.4003], ["O", 0.5945, 0.2267, 0.5329], ["O", 0.8755, 0.8511, 0.9664], ["Si", 0.3269, 0.2709, 0.674], ["Si", 0.2998, 0.1497, 0.0777], ["Si", 0.0526, 0.0289, 0.3636], ["Si", 0.4528, 0.5763, 0.1246], ["Si", 0.6858, 0.6584, 0.0302], ["Si", 0.0753, 0.4775, 0.6803], ["Si", 0.1437, 0.8389, 0.9554], ["N", 0.4017, 0.8422, 0.1306], ["N", 0.1536, 0.7885, 0.6684], ["O", 0.2767, 0.4128, 0.9728], ["N", 0.068, 0.7307, 0.8841], ["O", 0.0835, 0.042, 0.2293], ["O", 0.2907, 0.6524, 0.8027], ["N", 0.9183, 0.5292, 0.9208], ["Si", 0.0615, 0.8206, 0.7723], ["N", 0.0808, 0.1973, 0.8627], ["N", 0.6214, 0.3443, 0.1662], ["Si", 0.2568, 0.3889, 0.1067], ["Si", 0.9157, 0.1141, 0.5428], ["N", 0.723, 0.6149, 0.312], ["N", 0.9205, 0.8407, 0.7343], ["N", 0.7545, 0.4113, 0.9772], ["Si", 0.1219, 0.2667, 0.7393], ["Si", 0.2885, 0.8369, 0.61], ["N", 0.75, 0.2615, 0.3556], ["Si", 0.177, 0.0593, 0.5864], ["Si", 0.5003, 0.3836, 0.2524], ["N", 0.7011, 0.0448, 0.4247], ["O", 0.627, 0.7061, 0.6684], ["N", 0.4102, 0.7782, 0.6317], ["N", 0.4805, 0.27, 0.3322], ["O", 0.3528, 0.1475, 0.2017], ["Si", 0.7154, 0.1886, 0.4741], ["N", 0.9909, 0.3427, 0.0535], ["Si", 0.757, 0.1372, 0.8756], ["N", 0.0264, 0.0617, 0.6264], ["Si", 0.5988, 0.0865, 0.0279], ["Si", 0.5833, 0.8621, 0.9429], ["N", 0.8086, 0.7989, 0.4557], ["Si", 0.8615, 0.0668, 0.0959], ["Si", 0.4755, 0.2178, 0.4633], ["O", 0.8189, 0.2389, 0.8064], ["O", 0.1002, 0.8552, 0.0863], ["Si", 0.7346, 0.6662, 0.451], ["N", 0.8728, 0.0317, 0.8212], ["Si", 0.9494, 0.7682, 0.4099], ["Si", 0.6935, 0.2282, 0.2198], ["O", 0.4233, 0.2428, 0.7686], ["Si", 0.1687, 0.949, 0.1659], ["N", 0.9898, 0.0987, 0.0237], ["Si", 0.0674, 0.2298, 0.0086], ["O", 0.5278, 0.4818, 0.3439], ["N", 0.2107, 0.1796, 0.6586], ["N", 0.8123, 0.6875, 0.1069], ["O", 0.9408, 0.6879, 0.2962], ["Si", 0.6212, 0.4135, 0.0412], ["O", 0.9913, 0.3208, 0.2916], ["O", 0.022, 0.6874, 0.4932], ["Si", 0.5746, 0.6105, 0.3364], ["N", 0.5058, 0.7561, 0.875], ["N", 0.584, 0.6764, 0.4635], ["N", 0.4821, 0.6671, 0.241], ["O", 0.1521, 0.4497, 0.1812], ["N", 0.2579, 0.0124, 0.064], ["Si", 0.7422, 0.924, 0.4999], ["N", 0.5133, 0.3812, 0.9434], ["N", 0.3883, 0.6008, 0.9998], ["N", 0.588, 0.1213, 0.1738], ["Si", 0.9209, 0.9744, 0.6839], ["N", 0.2368, 0.7816, 0.4776], ["N", 0.1776, 0.03, 0.4439], ["Si", 0.8903, 0.223, 0.3119], ["O", 0.8426, 0.9415, 0.1568], ["Si", 0.854, 0.3114, 0.6948], ["N", 0.7491, 0.0693, 0.0029], ["N", 0.4637, 0.0785, 0.4012], ["Si", 0.0185, 0.6013, 0.8473], ["O", 0.2285, 0.8876, 0.2695], ["N", 0.654, 0.8036, 0.0534], ["Si", 0.4864, 0.245, 0.8896], ["Si", 0.565, 0.9776, 0.4209], ["N", 0.2315, 0.3741, 0.7199], ["O", 0.1257, 0.5124, 0.8169]]}, "run_times": ["r²SCAN and HSE06 on the channel's crystal in our DFT code (8 atoms): 8 s on 16 vCPUs (Intel Xeon).", "melt, quench and vibrations of the glass with PET-MAD, 6 runs (129 atoms): 2,822 to 3,154 s each on 4 vCPUs (AMD EPYC).", "r²SCAN relaxation of the glass in our DFT code, 5 runs (129 atoms): 83 to 142 s each on 16 vCPUs (AMD EPYC, Intel Xeon).", "levels of the glass in our DFT code, once with HSE06 and twice with dielectric-dependent PBE0, 5 runs (129 atoms): 141 to 441 s each on 16 vCPUs (AMD EPYC, Intel Xeon).", "r²SCAN relaxation of the glass in our DFT code, with no result: 363 s on 16 vCPUs (Intel Xeon).", "melt and quench of the insulator on the channel with PET-MAD, 10 runs (301 atoms): 1,222 to 1,950 s each on 16 vCPUs (AMD EPYC).", "r²SCAN relaxation of the stack in our DFT code, 10 runs (397 atoms): 173 to 459 s each on 16 vCPUs (Intel Xeon)."]}